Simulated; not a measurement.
{"formula": "FeRh2Al8", "space_group": "Immm", "property": "magnetic moments under pressure", "method": {"name": "r²SCAN, from cells of slightly less and more volume with the shape and atoms relaxed, at 0 K", "program": "dft", "known_error": "In our tests of r²SCAN on three strongly magnetic metals, the net moment's fall with pressure was within 12% of the measured one in two of them, but three times too small in YFe₂, and in 29 crystals whose d ln m/d ln V was 1 or more, another meta-GGA found no magnetic order in half, and typically differed by a factor of two in the rest."}, "notes": ["The remaining notes are on the crystal's structure and ground state.", "r²SCAN puts the magnetic metals Cr, Fe and Co too low in energy beside many of their compounds, so one that has been made can seem unstable, most of all where that element is among its competing phases.", "r²SCAN can give a metal moments that are too large, or that the real one lacks, and can choose the wrong order."], "structure": {"cell": {"a": 4.033, "b": 7.398, "c": 10.746}, "sites": [["Fe", "2a", 0, 0, 0], ["Rh", "4i", 0, 0, 0.2973], ["Al", "4h", 0, 0.1822, 0.5], ["Al", "4j", 0.5, 0, 0.1358], ["Al", "8l", 0, 0.2789, 0.1579]], "relaxed_in": "r²SCAN", "starting_structure": "a calculated one from the Alexandria database"}, "values": {"log_moment_slope_with_log_volume": 1.81, "hydrostatic_bulk_modulus_GPa": 134}, "ground_state": {"method": "r²SCAN", "program": "dft", "energy_above_hull_meV_per_atom": 43, "magnetic_order": "antiferromagnetic"}, "notes_on_the_results": {"notes": ["With 2% less and more volume (steps of 0.02 in ln V), and the shape and atoms relaxed, in the same magnetic order, the pressure changes by +2.80 and −2.57 GPa, which is a bulk modulus of 134 GPa. Each 1% of volume changes a by 0.27%, b by 0.46% and c by 0.27%.", "The integral of the spin density's size, which is 0.24 μB per atom, changes by −3.60% when squeezed and by +3.62% when stretched, so d ln m/d ln V is 1.81."]}, "run_times": {"this_property": ["r²SCAN relaxation in a fixed cell, 7 runs (22 atoms, 300 k-points, spin-polarised): from 29 s (3 steps) to 1.7 min (4 steps) on 16 vCPUs, summing to 7.6 min."]}}